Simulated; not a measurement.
{"formula": "Sc2AuAl3", "space_group": "R-3m", "property": "magnetic ground state among collinear orders", "method": {"name": "r²SCAN", "program": "dft", "known_error": "On metals with no moment on V to Ni or in an f shell in our tests, it told rightly whether a magnet has a net moment or is an antiferromagnet in 4 of 7, gave moments to 7 of 18 that have no magnetic order, and made weak magnets' moments several times too large. Its competing phases and elements may have used any of our builds. Put on one zero, their energies agreed within 0.13 meV per atom in nine of ten, but about one magnetic run in fifty ended in another state."}, "notes": ["The moments are spins alone, and a site's is that within a sphere whose radius is about 0.4 of its atom's shortest bond.", "The values with spin–orbit coupling rest on a further run, with no atom moved and the spins started along c. All the others leave it out.", "The polarisation is averaged over about 0.1 eV."], "caution": "Some of these results are doubtful; see the notes after them.", "values": {"magnetic_order": "ferromagnetic", "kind_of_order_is_decided_in_this_method": false, "net_moment_μB_per_formula_unit": 0.51, "magnetisation_T": 0.055, "site_moments_μB": {"Sc": 0.16}, "spin_polarisation_at_fermi_level_percent": 14, "with_spin_orbit": {"net_spin_moment_μB_per_formula_unit": 0.12}, "without_it_on_the_same_k_points": {"net_spin_moment_μB_per_formula_unit": 0.21}, "list_of_orders": [{"order": "parallel spins", "energy_meV_per_magnetic_atom": -5.4}, {"order": "parallel spins (0.1 μB on Sc)", "energy_meV_per_magnetic_atom": -4.9}, {"order": "no moments", "energy_meV_per_magnetic_atom": 0}]}, "structure": {"cell": {"a": 5.366, "c": 12.899}, "sites": [["Sc", "6c", 0, 0, 0.3758], ["Au", "3a", 0, 0, 0], ["Al", "9d", 0.5, 0, 0.5]], "relaxed_in": "r²SCAN", "starting_structure": "a calculated one from the Alexandria database"}, "ground_state": {"method": "r²SCAN", "program": "dft", "energy_above_hull_meV_per_atom": 19}, "notes_on_the_results": {"notes": ["By their coarse meshes of k-points, the list's energies can be several meV off.", "The magnetic order is undecided, since the lowest states are too close to rank with confidence. One of them has no moments, and the values are for another. DFT often gives a metal weak moments that the real one lacks, so this one's may not be real.", "No state is clearly lower than this one, of those found from nine collinear starts. The list's distances and energies, per Sc, are from rougher runs with fewer k-points, on the structure relaxed from parallel spins. With the full k-points, and relaxed only where that promised a gain, the best other state lies 3.4 meV per Sc higher. One rougher run, whose opposed spins are slight within the atomic spheres, ended 1.8 meV per Sc above parallel spins, and isn't counted among the other states.", "Its states at the Fermi level have no value with spin–orbit coupling, since the ground state and the further runs with it and without it don't all have the same net moment, which may or may not be the coupling's doing."]}}